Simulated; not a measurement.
{"formula": "NbMn4Ga", "space_group": "F-43m", "property": "plasma frequency and Fermi velocity", "method": {"name": "r²SCAN", "program": "The DFT code and BoltzTraP2 26.3.1", "known_error": "In our tests on 28 metals, its plasma frequencies missed the measured ones by 13% in the median and were mostly too high, most of all in the magnets Fe and FeSn, at 1.7 and 2.6 times the measured."}, "notes": ["BoltzTraP2 interpolated the bands from 135 irreducible k-points. The sums over the Fermi surface are at 300 K, without spin–orbit coupling, averaged over magnetic domains. The plasma frequency is Drude's, unscreened. All electrons are taken to have one mean free path λ, which isn't calculated. Correlations that make electrons heavier are left out.", "These are the figures of the magnetic order that is given, and can change much with that order.", "The remaining notes are on the crystal's structure and ground state.", "r²SCAN can give a metal moments that are too large, or that the real one lacks, and can choose the wrong order."], "caution": "The crystal's structure or ground state is in some doubt; see the notes after the results.", "values": {"plasma_frequency_eV": 2.48, "rms_fermi_velocity_1e5_m_per_s": 1.99, "resistivity_times_mean_free_path_1e-16_ohm_m2": 17.4}, "structure": {"cell": {"a": 6.862}, "sites": [["Nb", "4a", 0, 0, 0], ["Mn", "16e", 0.6236, 0.6236, 0.6236], ["Ga", "4c", 0.25, 0.25, 0.25]], "relaxed_in": "r²SCAN", "starting_structure": "a calculated one from the Alexandria database"}, "ground_state": {"method": "r²SCAN", "program": "dft", "energy_above_hull_meV_per_atom": 163, "magnetic_order": "antiferromagnetic"}, "notes_on_the_results": {"notes": ["On their own k-mesh, these sums have 0.80 states per eV and atom at the Fermi level.", "The remaining notes are on the crystal's structure and ground state.", "In its magnetic order, a distortion strains the crystal by up to 0.5% and shifts atoms by up to 0.04 Å, which is averaged out in the structure that is given."]}, "run_times": {"this_property": ["r²SCAN single point with band energies, 3 runs (12 atoms, 490 k-points, spin-polarised): from 25 s (bands at 60 k-points) to 72 s (bands at 320 k-points) on 16 vCPUs (AMD EPYC), summing to 2.2 min.", "BoltzTraP2, band interpolation and Boltzmann transport, 2 runs (12 atoms, 14 bands): 4 s (60 irreducible k-points) and 4 s (135 irreducible k-points) on 4 vCPUs (AMD EPYC).", "Together these used 35 vCPU-minutes."]}}